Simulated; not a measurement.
{"material": "amorphous As₃₈Te₆₂", "family": "selector and phase-change alloys", "design": {"base": "Te", "second": "As", "second_percent": 38, "third": null, "third_percent": 0, "fourth": null, "fourth_percent": 0}, "nominal_atomic_percent": {"As": 38.0, "Te": 62.0}, "method": "One cell of this glass, which learned potentials quenched from the melt and DFT then relaxed. One cell's values scatter about the glass's. The melts were cooled under a load, which was chosen to bring six trial glasses near their measured densities. So fast a quench leaves more disorder than a real glass has, and the composition may really crystallise or unmix. VASP then calculated the cells in r²SCAN+rVV10 at one k-point, without spin. A cell counts as relaxed if no force is over 0.15 eV/Å. A learned potential proposes how the ions follow a strain or a field, and directions in which it slides are pinned. That can leave one cell's modulus a fifth too high. The moduli are Voigt's averages, an upper bound. Neighbours are counted within 0.4 Å of the sum of their covalent radii but not across four-membered rings, and their means are over the atoms. The mean bond length averages each kind of bond's median. The formation energy is from the elements' crystals and molecules, whose runs had their own cutoff and k-meshes, with no correction. The electrons' responses are plain r²SCAN's. The spectrum is of independent electrons on a finer mesh, with the empty bands raised by HSE06's shift. Tauc's line is fitted where α is 100,000 to 400,000 per cm. The index is at 1550 nm, from that spectrum alone. The index leaves out the defects' absorption, below the Tauc gap or under 0.25 eV in r²SCAN. A nearly gapless cell's index can be a fifth from the others'.", "check_against_measurements": {"summary": "Against measurements on chalcogenide films and glasses, this method's mean error, and its root-mean-square error in a change, were: density 3% low and 4% (32 cases, and 1 with no value); Young's modulus 14% low and 20% (32 cases); index 7% high and 11% (18 cases); dielectric constant κ 4% high and 24% (8 cases, and 2 with no value); Tauc gap 22% low and 29% (27 cases). Over amorphous materials of all sorts, they were 1% high and 2% for 50 bond lengths, and 1% high and 13% for 53 coordination numbers. Between like materials the Tauc gap did no better than predicting no change. There were too few cases to judge dielectric constant κ. No formation energy or thermal conductivity was compared.", "properties": {"density": {"bar": "met", "least_change_taken_as_resolved": "10%"}, "Young's modulus": {"bar": "missed, with an error in a change of 20%, against a bar of 13% and 44% for predicting no change", "least_change_taken_as_resolved": "22%"}, "refractive index": {"bar": "missed, with an error in a change of 11%, against a bar of 3.5% and 22% for predicting no change", "least_change_taken_as_resolved": "13%"}, "mean bond length": {"bar": "missed, with an error in a change of 2.7% among films, against a bar of 2% and 22% for predicting no change", "least_change_taken_as_resolved": "4%"}, "mean coordination number": {"bar": "missed, with an error in a change of 13% (15% among films), against a bar of 10% and 69% for predicting no change", "least_change_taken_as_resolved": "17%"}}, "failed": {"Tauc gap, between like materials": "an error in a change of 29%, against a bar of 9% and 24% for predicting no change"}}, "atoms_in_the_cell": {"As": 38, "Te": 62}, "density_g_per_cm3": 5.386, "youngs_modulus_gpa": 17.967, "mean_coordination": 2.5, "mean_bond_length_angstrom": 2.68, "formation_energy_ev_per_atom": 0.121, "refractive_index": 4.538, "tauc_gap_ev": 0.538, "bulk_modulus_gpa": 16.294, "shear_modulus_gpa": 6.825, "hse06_gap_between_levels_at_gamma_ev": 0.383, "failures": ["It gave no response to a field. Its gap in r²SCAN is under 0.25 eV, which is too narrow for a finite field."], "structure_from_the_learned_potential": {"cubic_cell_side_angstrom": 14.702, "positions_angstrom": {"As": [[4.055, 13.995, 1.604], [7.342, 14.346, 9.033], [8.243, 8.808, 9.224], [8.877, 4.268, 6.359], [2.267, 3.263, 3.009], [10.732, 8.814, 6.881], [6.439, 12.423, 3.753], [4.113, 8.201, 9.422], [12.991, 11.841, 6.387], [6.078, 2.429, 7.091], [8.42, 9.968, 13.566], [4.484, 2.95, 1.988], [13.932, 3.334, 9.002], [3.036, 4.233, 11.296], [6.666, 2.988, 10.152], [1.255, 1.163, 8.982], [12.187, 9.841, 5.162], [3.867, 10.189, 2.825], [9.46, 8.043, 0.052], [6.92, 12.944, 11.026], [13.129, 7.195, 13.335], [4.489, 10.973, 13.622], [8.716, 5.388, 8.523], [6.35, 11.364, 1.477], [14.244, 11.078, 12.85], [10.902, 5.269, 5.374], [11.344, 11.41, 1.838], [1.936, 5.568, 2.208], [5.922, 0.106, 3.303], [0.721, 4.004, 5.677], [4.029, 2.213, 5.756], [8.359, 14.297, 12.549], [5.398, 1.141, 9.119], [10.244, 10.765, 3.966], [4.094, 11.966, 4.526], [13.335, 3.153, 6.635], [4.21, 11.86, 8.843], [7.41, 7.207, 7.503]], "Te": [[0.796, 2.028, 1.247], [7.012, 8.852, 2.073], [10.425, 4.173, 3.013], [2.51, 13.948, 3.717], [14.095, 6.074, 2.83], [3.977, 9.686, 7.224], [7.817, 0.908, 1.717], [3.11, 1.097, 14.622], [9.929, 10.821, 11.617], [11.097, 1.498, 14.692], [2.177, 8.117, 12.651], [9.606, 7.469, 4.854], [14.03, 4.917, 12.368], [2.27, 13.448, 7.838], [14.605, 6.411, 6.28], [4.43, 8.359, 14.412], [10.598, 7.024, 12.534], [12.421, 11.019, 8.84], [11.585, 8.813, 1.348], [0.423, 9.43, 8.682], [8.678, 1.988, 11.517], [10.79, 14.692, 2.986], [6.12, 12.826, 7.296], [14.01, 13.646, 0.209], [2.034, 4.957, 13.682], [9.806, 2.048, 7.348], [5.354, 3.64, 12.325], [14.493, 13.786, 9.882], [8.755, 11.979, 0.537], [0.781, 10.905, 6.354], [2.653, 11.768, 0.647], [0.071, 5.862, 9.07], [2.661, 3.688, 7.483], [13.634, 0.52, 6.498], [7.671, 0.89, 5.687], [5.282, 4.098, 4.342], [10.456, 13.127, 8.91], [13.598, 8.927, 11.377], [11.946, 0.184, 10.579], [4.531, 13.803, 11.673], [0.362, 9.576, 0.3], [8.677, 10.52, 7.204], [6.125, 9.456, 10.586], [13.541, 0.105, 3.763], [4.733, 5.104, 0.526], [6.282, 0.054, 14.106], [1.744, 8.898, 3.629], [5.253, 6.069, 8.485], [10.826, 4.322, 13.958], [7.878, 5.403, 2.365], [11.206, 6.253, 8.79], [5.873, 9.08, 4.646], [8.119, 4.407, 14.454], [14.111, 11.404, 2.323], [13.435, 1.31, 13.243], [10.012, 13.105, 5.146], [2.741, 10.709, 11.645], [13.401, 3.376, 3.142], [11.881, 12.165, 13.314], [3.398, 6.621, 4.141], [1.862, 1.814, 11.417], [11.399, 3.593, 9.757]]}}, "structure_relaxed_by_dft": {"cubic_cell_side_angstrom": 14.913, "positions_angstrom": {"As": [[4.04, 14.2, 1.571], [7.406, 14.512, 9.084], [8.316, 8.942, 9.353], [8.973, 4.312, 6.393], [2.305, 3.512, 3.096], [10.835, 8.851, 6.878], [6.381, 12.686, 3.851], [4.095, 8.358, 9.512], [13.027, 12.061, 6.489], [6.165, 2.51, 7.268], [8.531, 10.017, 13.93], [4.618, 3.097, 2.26], [14.095, 3.361, 9.237], [3.113, 3.852, 11.21], [7.001, 2.919, 10.345], [1.197, 0.689, 9.009], [12.374, 9.982, 5.285], [3.845, 10.272, 3.289], [9.742, 8.236, 0.3], [7.167, 12.958, 11.025], [13.29, 7.386, 13.447], [4.54, 10.887, 14.092], [8.825, 5.416, 8.61], [6.376, 11.357, 1.652], [14.407, 11.74, 13.302], [11.073, 5.32, 5.573], [11.585, 11.71, 1.973], [2.113, 5.822, 2.163], [5.835, 0.1, 3.171], [0.764, 4.286, 5.841], [4.155, 2.435, 5.823], [8.375, 14.249, 12.8], [5.515, 1.212, 9.314], [10.443, 10.835, 3.986], [4.033, 12.317, 4.667], [13.574, 3.426, 6.818], [4.069, 12.16, 8.873], [7.515, 7.314, 7.656]], "Te": [[0.915, 2.13, 1.324], [7.231, 9.047, 2.545], [10.834, 4.19, 3.172], [2.422, 14.175, 3.628], [14.487, 6.435, 2.582], [3.725, 9.828, 7.324], [7.727, 0.795, 1.494], [3.266, 1.328, 0.031], [10.127, 10.92, 12.051], [11.84, 1.468, 14.647], [1.781, 8.528, 12.985], [9.828, 7.494, 4.816], [14.133, 4.876, 12.692], [2.972, 14.246, 7.581], [14.907, 6.633, 6.755], [4.18, 8.355, 14.606], [10.697, 7.159, 12.928], [12.345, 11.174, 8.898], [11.986, 9.175, 1.294], [0.079, 9.485, 8.625], [9.015, 1.53, 11.469], [10.706, 0.065, 3.236], [6.228, 12.743, 7.495], [14.403, 13.806, 0.189], [2.047, 4.738, 13.43], [9.82, 2.041, 7.36], [5.56, 3.742, 12.396], [14.748, 13.525, 9.916], [8.7, 12.093, 0.621], [0.653, 11.266, 6.61], [2.639, 11.859, 0.714], [14.888, 5.879, 9.497], [2.635, 3.664, 7.583], [13.738, 0.783, 6.612], [7.676, 0.914, 5.827], [5.321, 4.447, 4.509], [10.656, 13.467, 9.085], [13.917, 9.137, 11.606], [12.5, 0.089, 10.697], [4.667, 13.623, 11.581], [0.426, 9.932, 0.301], [8.797, 10.551, 7.241], [6.111, 9.686, 10.552], [13.433, 0.536, 3.903], [5.019, 5.198, 0.724], [6.171, 14.833, 14.127], [1.601, 9.181, 4.035], [5.3, 6.243, 8.61], [11.227, 4.164, 14.055], [7.735, 5.338, 1.166], [11.308, 6.303, 8.928], [5.806, 9.382, 5.033], [8.505, 3.414, 14.11], [14.196, 11.869, 2.578], [14.212, 1.319, 13.138], [9.979, 13.16, 5.175], [3.038, 11.074, 11.884], [13.555, 3.763, 3.193], [11.932, 12.463, 13.591], [3.276, 6.776, 4.326], [2.229, 1.324, 11.399], [11.519, 3.615, 9.803]]}}, "run_times": ["melt and quench on a learned NEP in LAMMPS, and an anneal on PET-MAD-S 1.6, 6 runs (100 atoms): 661 to 694 s each on 4 vCPUs (Intel Xeon).", "r²SCAN+rVV10 relaxation in VASP, 6 runs (100 atoms): 1,361 to 3,893 s each on 16 vCPUs (AMD EPYC, Intel Xeon).", "r²SCAN response to a field in VASP, with no result, 3 runs: 74 to 11,698 s each on 16 vCPUs (AMD EPYC, Intel Xeon).", "r²SCAN+rVV10 elastic constants in VASP, 5 runs (100 atoms): 885 to 1,759 s each on 16 vCPUs (AMD EPYC, Intel Xeon).", "HSE06 levels in VASP, 4 runs (100 atoms): 166 to 218 s each on 16 vCPUs (AMD EPYC, Intel Xeon).", "r²SCAN optical spectrum in VASP, 4 runs (100 atoms): 454 to 770 s each on 16 vCPUs (AMD EPYC, Intel Xeon).", "r²SCAN response to a field in VASP (100 atoms): 4,626 s on 16 vCPUs (AMD EPYC).", "r²SCAN+rVV10 force constants in VASP (100 atoms): 753 s on 16 vCPUs (Intel Xeon).", "r²SCAN+rVV10 elastic constants in VASP, with no result: 1,554 s on 16 vCPUs (Intel Xeon)."]}